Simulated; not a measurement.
{"series": "Exchange of hydroxide, oxide or water for Cl⁻, and a proton, to give Sn(IV) with 2 × chloride, at a net charge of q", "what_changes": "the net charge q, by protons", "about": "These values are gathered from the members' own records, and the series may have further members that aren't given here. A pair of members is compared in the methods that have both. The methods disagree on it if two put it in opposite orders, each by more than any stated margin, and it's otherwise too close to tell if one is within that margin. Signs are counted likewise. A percentage is null where the mean size is within the margin. Agreement between methods doesn't show that they're right.", "quantities": [{"quantity": "log₁₀ K of exchange, with 12 outer waters", "methods_and_checks": ["Single points in def2-TZVPD and SMD water, with any CCSD(T) in a local approximation (DLPNO) and near its basis limit, on B3LYP-D4's structures and vibrations of the lowest forms that a learned potential proposed, at 25 °C. Any CCSD(T) has ωB97M-V's outer waters. All methods share their arrangements, which scatter by about 6 kJ/mol a solute, so small differences between members may be chance. We found too few measured constants of this sort to check it. As a rough guide, this is the check of our binding constants. Against 553 binding constants that were measured, or follow from measured constants, ωB97M-V's values with 12 outer waters were 2.5 powers of ten off on average (50% of their mean size), with a mean error of +1.8."], "members": [{"member": "q = 0", "note": "[SnCl(OH)₃(H₂O)₂] + Cl⁻ + H⁺ ⇌ [SnCl₂(OH)₂(H₂O)₂] + H₂O.", "ωB97M-V": 0.6, "PBE0-D3(BJ)": -0.9, "r²SCAN-D4": -2.2, "CCSD(T)": 1.8}, {"member": "q = −2", "note": "[SnCl(OH)₅]²⁻ + Cl⁻ + H⁺ ⇌ [SnCl₂(OH)₄]²⁻ + H₂O.", "ωB97M-V": 3.3, "PBE0-D3(BJ)": 2.8, "r²SCAN-D4": 1.3, "CCSD(T)": 4.6}], "agreement": {"margin": 0.5, "all methods": {"on_each_member's_sign": {"agree": 1, "disagree": 1}, "on_each_pair's_order": {"agree": 1, "disagree": 0}}, "PBE0-D3(BJ) against ωB97M-V": {"on_each_member's_sign": {"agree": 1, "disagree": 1}, "on_each_pair's_order": {"agree": 1, "disagree": 0}, "mean_difference": -1.0, "mean_absolute_difference_as_percent_of_the_mean_size": 51.3, "mean_absolute_difference_in_changes_between_members_as_percent_of_their_mean_size": 37.0}, "r²SCAN-D4 against ωB97M-V": {"on_each_member's_sign": {"agree": 1, "disagree": 1}, "on_each_pair's_order": {"agree": 1, "disagree": 0}, "mean_difference": -2.4, "mean_absolute_difference_as_percent_of_the_mean_size": 123.1, "mean_absolute_difference_in_changes_between_members_as_percent_of_their_mean_size": 29.6}, "CCSD(T) against ωB97M-V": {"on_each_member's_sign": {"agree": 2, "disagree": 0}, "on_each_pair's_order": {"agree": 1, "disagree": 0}, "mean_difference": 1.25, "mean_absolute_difference_as_percent_of_the_mean_size": 64.1, "mean_absolute_difference_in_changes_between_members_as_percent_of_their_mean_size": 3.7}}}, {"quantity": "log₁₀ K of exchange, with no outer waters", "methods_and_checks": ["Single points in def2-TZVPD and SMD water, with any CCSD(T) in a local approximation (DLPNO) and near its basis limit, on B3LYP-D4's structures and vibrations of the lowest forms that a learned potential proposed, at 25 °C. Each species' form was chosen by ωB97M-V, allowing for outer waters, and so needn't be its lowest without them, or in another method. We found too few measured constants of this sort to check it. As a rough guide, this is the check of our binding constants. Against 553 binding constants that were measured, or follow from measured constants, ωB97M-V's values with no outer waters were 9.3 powers of ten off on average (185% of their mean size), with a mean error of +9.3."], "members": [{"member": "q = 0", "note": "[SnCl(OH)₃(H₂O)₂] + Cl⁻ + H⁺ ⇌ [SnCl₂(OH)₂(H₂O)₂] + H₂O.", "ωB97M-V": 7.1, "PBE0-D3(BJ)": 10.6, "r²SCAN-D4": 9.0, "LC-ωPBE-D3(BJ)": 10.4, "CCSD(T)": 10.1}, {"member": "q = −2", "note": "[SnCl(OH)₅]²⁻ + Cl⁻ + H⁺ ⇌ [SnCl₂(OH)₄]²⁻ + H₂O.", "ωB97M-V": 12.0, "PBE0-D3(BJ)": 15.6, "r²SCAN-D4": 14.1, "LC-ωPBE-D3(BJ)": 15.1, "CCSD(T)": 15.0}], "agreement": {"margin": 0.5, "all methods": {"on_each_member's_sign": {"agree": 2, "disagree": 0}, "on_each_pair's_order": {"agree": 1, "disagree": 0}}, "PBE0-D3(BJ) against ωB97M-V": {"on_each_member's_sign": {"agree": 2, "disagree": 0}, "on_each_pair's_order": {"agree": 1, "disagree": 0}, "mean_difference": 3.55, "mean_absolute_difference_as_percent_of_the_mean_size": 37.2, "mean_absolute_difference_in_changes_between_members_as_percent_of_their_mean_size": 2.0}, "r²SCAN-D4 against ωB97M-V": {"on_each_member's_sign": {"agree": 2, "disagree": 0}, "on_each_pair's_order": {"agree": 1, "disagree": 0}, "mean_difference": 2.0, "mean_absolute_difference_as_percent_of_the_mean_size": 20.9, "mean_absolute_difference_in_changes_between_members_as_percent_of_their_mean_size": 4.1}, "LC-ωPBE-D3(BJ) against ωB97M-V": {"on_each_member's_sign": {"agree": 2, "disagree": 0}, "on_each_pair's_order": {"agree": 1, "disagree": 0}, "mean_difference": 3.2, "mean_absolute_difference_as_percent_of_the_mean_size": 33.5, "mean_absolute_difference_in_changes_between_members_as_percent_of_their_mean_size": 4.1}, "CCSD(T) against ωB97M-V": {"on_each_member's_sign": {"agree": 2, "disagree": 0}, "on_each_pair's_order": {"agree": 1, "disagree": 0}, "mean_difference": 3.0, "mean_absolute_difference_as_percent_of_the_mean_size": 31.4, "mean_absolute_difference_in_changes_between_members_as_percent_of_their_mean_size": 0.0}}}, {"quantity": "the product's shortest bond from the centre to that ligand, in Å", "methods_and_checks": ["B3LYP-D4 in C-PCM water, with no outer waters. Each species' form was chosen by ωB97M-V, allowing for outer waters, and so needn't be its lowest without them, or in another method."], "members": [{"member": "q = 0", "note": "In [SnCl₂(OH)₂(H₂O)₂].", "B3LYP-D4": 2.416}, {"member": "q = −2", "note": "In [SnCl₂(OH)₄]²⁻.", "B3LYP-D4": 2.571}]}]}